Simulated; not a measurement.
{"formula": "Na3SbSe3", "space_group": "P2_13", "property": "band gap under pressure", "method": {"name": "r²SCAN+rVV10, from cells of slightly less and more volume with the shape and atoms relaxed, at 0 K", "program": "dft", "known_error": "In our tests of r²SCAN on nine mostly stiff crystals without moments, the gap's dE/d ln V was on average 1.0 eV from the measured one and its dE/dP 7 meV per GPa, though a soft crystal's error per GPa can be many times that."}, "notes": ["The slopes leave out spin–orbit coupling, which can change them.", "The remaining notes are on the crystal's structure and ground state.", "The gap in r²SCAN+rVV10 is typically 20 to 30% too narrow, by our tests."], "structure": {"cell": {"a": 8.923}, "sites": [["Na", "4a", 0.0822, 0.0822, 0.0822], ["Na", "4a", 0.3137, 0.3137, 0.3137], ["Na", "4a", 0.8231, 0.8231, 0.8231], ["Sb", "4a", 0.5364, 0.5364, 0.5364], ["Se", "12b", 0.0015, 0.7396, 0.1138]], "relaxed_in": "r²SCAN+rVV10", "starting_structure": "a calculated one from the Materials Project"}, "values": {"gap_slope_with_pressure_meV_per_GPa": -42.4, "gap_slope_with_log_volume_eV": 1.0, "least_direct_gap_slope_with_log_volume_eV": 1.12, "hydrostatic_bulk_modulus_GPa": 23.6}, "ground_state": {"method": "r²SCAN+rVV10", "program": "dft", "energy_above_hull_meV_per_atom": 0, "band_gap_eV": 2.33, "band_gap_with_spin_orbit_eV": 2.23, "magnetic_order": "none"}, "notes_on_the_results": {"notes": ["With 2% less and more volume (steps of 0.02 in ln V), and the shape and atoms relaxed, the pressure changes by +0.50 and −0.45 GPa, which is a bulk modulus of 23.6 GPa.", "The r²SCAN+rVV10 gap changes by −21 meV when squeezed and by +19 meV when stretched, so dE/d ln V is 1.00 eV and dE/dP is −42.4 meV per GPa.", "The least direct gap changes by −23 meV when squeezed and by +22 meV when stretched, so its dE/d ln V is 1.12 eV and its dE/dP is −47.4 meV per GPa."]}, "run_times": {"this_property": ["r²SCAN+rVV10 relaxation in a fixed cell, 3 runs (28 atoms, 54 k-points): from 37 s (3 steps) to 44 s (5 steps) on 16 vCPUs (AMD EPYC), summing to 2.0 min.", "r²SCAN+rVV10 single point with band energies, 3 runs (28 atoms, 3×3×3 k-mesh, bands at 10 k-points): 12 to 14 s each on 16 vCPUs (AMD EPYC), summing to 39 s.", "Together these used 43 vCPU-minutes."]}}